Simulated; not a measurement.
{"formula": "La3Pd2Sn4", "space_group": "C2/m", "property": "orbital make-up of the electronic states", "method": {"name": "r²SCAN, with Löwdin's projections of the states", "program": "our DFT code", "known_error": "In our tests on 61 crystals, our DFT code and VASP agreed within 0.05 eV on a centre and 1 point on a share nine times in ten, but another choice of orbitals often changes a share by 10 to 60% of itself, and typically moves a centre by 0.1 eV, or by 0.3 for an early metal's d and 0.7 for a metal's p."}, "notes": ["Our DFT code projects the states on free atoms' orbitals, made orthogonal by Löwdin's method, and our own script averages over energy, so counts and shares are approximate.", "A shell's centre is the mean energy of the middle 80% of its filled states, over all its element's atoms, and its marks are the means around their 10% and 90% points. Its count includes its share of the bonds, so a formally empty shell has one too.", "Energies are from the Fermi level, and states are counted down to −12 eV, or −17 for La 5d, Sn 5s and Sn 5p. A shell may have gaps between its marks, so its centre is a mean and needn't be a level. Weight in a distant band can pull a mark far out, and the centre too.", "Densities of states are of both spins, and are converged to about 5%, except beside narrow peaks and in dips. Those at the Fermi level are averaged over about 0.1 eV, so beside a steep edge they take in its tail.", "The rest of the states lies in shells that aren't named, such as most elements' outer s, or in no orbital, as between the atoms. Most metals' empty p shells aren't projected on, so their neighbours' counts and shares take in part of that weight.", "The d shell of La is wide enough to take in part of the neighbours' states, so its weight in the filled states and at the Fermi level can be too high.", "The f shell of La is empty in the free atom, so its count is mixed in from other states, and its weight in the filled states and at the Fermi level depends much on the projection.", "These states are calculated without spin–orbit coupling, which would split Sn 5p."], "values": {"filled_shells": {"La 5d": {"electrons_per_atom": 2.1, "centre_eV": -2.05, "lower_mark_eV": -6.5, "upper_mark_eV": -0.3}, "La 4f": {"electrons_per_atom": 0.1, "centre_eV": -1.56, "lower_mark_eV": -4.5, "upper_mark_eV": -0.2}, "Pd 4d": {"electrons_per_atom": 9.3, "centre_eV": -3.06, "lower_mark_eV": -4.0, "upper_mark_eV": -1.7}, "Sn 5s": {"electrons_per_atom": 1.4, "centre_eV": -7.36, "lower_mark_eV": -8.7, "upper_mark_eV": -3.4}, "Sn 5p": {"electrons_per_atom": 2.7, "centre_eV": -2.27, "lower_mark_eV": -4.7, "upper_mark_eV": -0.5}}, "states_at_the_fermi_level_per_eV_per_atom": 0.49, "mean_states_per_eV_per_atom_in_ranges_from_the_fermi_level": {"−1.5 to 0 eV": 0.7, "−0.3 to 0 eV": 0.57, "0 to 0.3 eV": 0.49, "0 to 1.5 eV": 0.52}, "shares_at_the_fermi_level_percent": {"La 5d": 49, "Sn 5p": 28, "Pd 4d": 11, "La 4f": 4, "Sn 5s": 2, "the rest": 5}, "states_at_the_fermi_level_per_eV_per_atom_of_its_element": {"La 5d": 0.73, "La 4f": 0.063, "Pd 4d": 0.25, "Sn 5s": 0.019, "Sn 5p": 0.31}}, "structure": {"cell": {"a": 11.685, "b": 4.714, "c": 9.049, "beta": 105.65}, "sites": [["La", "2a", 0, 0, 0], ["La", "4i", 0.3701, 0, 0.3112], ["Pd", "4i", 0.3062, 0, 0.6277], ["Sn", "4i", 0.0863, 0, 0.3974], ["Sn", "4i", 0.2919, 0, 0.9248]], "relaxed_in": "r²SCAN", "starting_structure": "a calculated one from the Alexandria database"}, "ground_state": {"method": "r²SCAN", "program": "our DFT code", "energy_above_hull_meV_per_atom": 15, "magnetic_order": "none"}, "notes_on_the_results": {"notes": ["Within 1.5 eV of the Fermi level the density of states, per eV and atom and averaged over about 0.1 eV, is highest (1.05) at the upper end of that range. Within 1.5 eV of the Fermi level it is lowest (0.35) at +0.60 eV."]}, "run_times": {"this_property": ["Our DFT code, r²SCAN single point with density of states (9 atoms, 256 k-points, 1,800-point k-mesh for the density of states): 44 s on 16 vCPUs (AMD EPYC)."]}}